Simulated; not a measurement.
{"formula": "RbPdRhF6", "space_group": "Imma", "property": "band gap", "method": {"name": "HSE06, without phonons or spin–orbit coupling", "program": "dft", "known_error": "In our one test on a magnet of a 4d or 5d metal HSE06's gap was about 2 eV wider than the measured one, and in 44 magnetic insulators of 3d metals it missed by 0.7 eV on average."}, "notes": ["Excitations within a partly filled d shell can absorb light far below this gap.", "The remaining notes are on the crystal's structure and ground state.", "r²SCAN can choose the wrong magnetic order, or give one to a crystal that really has none."], "values": {"band_gap_eV": 3.13, "gap_type": "direct", "valence_top_at": "Γ", "conduction_bottom_at": "Γ", "least_direct_gap_eV": 3.13}, "structure": {"cell": {"a": 7.474, "b": 7.463, "c": 10.558}, "sites": [["Rb", "4e", 0, 0.25, 0.6246], ["Pd", "4c", 0.25, 0.25, 0.25], ["Rh", "4a", 0, 0, 0], ["F", "4e", 0, 0.25, 0.3482], ["F", "4e", 0, 0.25, 0.9365], ["F", "16j", 0.193, 0.0257, 0.126]], "relaxed_in": "r²SCAN", "starting_structure": "a calculated one from the Alexandria database"}, "ground_state": {"method": "r²SCAN", "program": "dft", "energy_above_hull_meV_per_atom": 12, "band_gap_eV": 1.47, "magnetic_order": "antiferromagnetic"}, "run_times": {"this_property": ["HSE06 single point with band energies (18 atoms, 3×3×3 k-mesh, bands at 4 k-points, spin-polarised): 48 s on 16 vCPUs (Intel Xeon)."]}}